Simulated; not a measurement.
{"formula": "V4Mn5Fe", "space_group": "P4/mmm", "property": "Bader charges", "method": {"name": "r²SCAN, with Bader's analysis of the density", "program": "our DFT code", "known_error": "In our tests on over 100 crystals, our DFT code's and VASP's mean charges of an element differed by 0.01 e in the median, and by about 0.3 e at most, in perchlorates, where our DFT code's match a calculation with all the electrons."}, "notes": ["Sites are numbered by element in the order of the structure's list, and are given only where an element's atoms differ by 0.05 e or more.", "A Bader charge is not an oxidation state: in a salt it's usually smaller, and in an alloy it also counts how the atoms share the space.", "Our own script averages the atoms' charges, and gives any maximum of the density on a bond between two like atoms of a non-metal or metalloid to those atoms.", "Electrons between the atoms, as in an electride, count as an atom's unless the density has a maximum there.", "The remaining notes are on the crystal's structure and ground state.", "r²SCAN puts the magnetic metals Cr, Fe and Co too low in energy beside many of their compounds, so one that has been made can seem unstable, most of all where that element is among its competing phases.", "r²SCAN can give a metal moments that are too large, or that the real one lacks, and can choose the wrong order.", "r²SCAN's large moments on V made several metals' volumes over 5% too large in our tests."], "structure": {"cell": {"a": 2.983, "c": 14.707}, "sites": [["V", "2g", 0, 0, 0.1011], ["V", "2g", 0, 0, 0.3036], ["Mn", "1c", 0.5, 0.5, 0], ["Mn", "2h", 0.5, 0.5, 0.2009], ["Mn", "2h", 0.5, 0.5, 0.3988], ["Fe", "1b", 0, 0, 0.5]], "relaxed_in": "r²SCAN", "starting_structure": "a calculated one from the Alexandria database"}, "values": {"mean_charges_e": {"V": 0.6, "Mn": -0.44, "Fe": -0.21}, "charges_of_unlike_sites_e": {"Mn1": -0.6, "Mn2": -0.59, "Mn3": -0.21}, "mean_basin_volumes_Å3": {"V": 11.5, "Mn": 14.3, "Fe": 13.6}}, "ground_state": {"method": "r²SCAN", "program": "our DFT code", "energy_above_hull_meV_per_atom": 48, "magnetic_order": "ferrimagnetic"}, "run_times": {"this_property": ["Our DFT code, r²SCAN single point with Bader charges (10 atoms, 676 k-points, spin-polarised): 2.0 min on 4 vCPUs (AMD EPYC)."]}}